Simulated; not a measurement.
{"formula": "V2CoPd", "space_group": "P4/mmm", "property": "magnetic ground state among collinear orders", "method": {"name": "r²SCAN", "program": "dft", "known_error": "On metals of V to Ni other than oxides and halides in our tests, it told rightly whether a magnet has a net moment or is an antiferromagnet in 82 of 96, made strong magnets' net moments 14% too large on average, and gave moments to 13 of 22 that have no magnetic order. Its competing phases and elements may have used any of our builds. Put on one zero, their energies agreed within 0.13 meV per atom in nine of ten, but about one magnetic run in fifty ended in another state."}, "notes": ["The moments are spins alone, and a site's is that within a sphere whose radius is about 0.4 of its atom's shortest bond.", "r²SCAN puts the magnetic metals Cr, Fe and Co too low in energy beside many of their compounds, so one that has been made can seem unstable, most of all where that element is among its competing phases.", "Plain r²SCAN's moments in the antiferromagnetic metals that we tested were about right where the measured ones are large, but 1 to 2 μB too high where those are about 2 μB or less. Plain r²SCAN also gives moments, small or large, to many metals that have no magnetic order."], "caution": "Some of these results are doubtful; see the notes after them.", "structure": {"cell": {"a": 2.661, "c": 7.311}, "sites": [["V", "2g", 0, 0, 0.2288], ["Co", "1c", 0.5, 0.5, 0], ["Pd", "1d", 0.5, 0.5, 0.5]], "relaxed_in": "r²SCAN", "starting_structure": "a calculated one from the Alexandria database"}, "values": {"magnetic_order": "antiferromagnetic", "kind_of_order_is_decided_in_this_method": true, "net_moment_μB_per_formula_unit": 0.0, "site_moments_μB": {"V": [0.71, -0.71], "Co": [1.31, -1.31], "Pd": [0.03, -0.03]}, "list_of_orders": [{"order": "the ground state's order (spins opposed in half of the Co–V pairs at 2.49 Å, all of the V–V pairs at 2.69 Å, none at 3.21 Å and none at 3.92 Å)", "energy_meV_per_magnetic_atom": -5.8}, {"order": "spins opposed in half of the Co–V pairs at 2.49 Å, all of the V–V pairs at 2.69 Å, none at 3.21 Å and all at 3.92 Å", "energy_meV_per_magnetic_atom": -1.9}, {"order": "spins opposed in half of the Co–V pairs at 2.49 Å, all of the V–V pairs at 2.69 Å, all at 3.21 Å and all at 3.92 Å (0.5 μB on V)", "energy_meV_per_magnetic_atom": -0.4}, {"order": "parallel spins (0.6 μB on V)", "energy_meV_per_magnetic_atom": 0}]}, "ground_state": {"method": "r²SCAN", "program": "dft", "energy_above_hull_meV_per_atom": 67}, "notes_on_the_results": {"notes": ["By their coarse meshes of k-points, the list's energies can be several meV off.", "Spins are opposed in half of the Co–V pairs at 2.52 Å and in all of the Co–Co pairs at 2.66 Å. The spins form alternating (110) layers, 1.9 Å apart.", "This is the lowest state found from 15 collinear starts. The list's distances and energies, per V or Co atom, are from rougher runs with fewer k-points, on the structure relaxed from parallel spins. With the two compared states relaxed and with the full k-points, this state lies 16.2 meV per V or Co atom below parallel spins. The list leaves out further states, from +4.2 up.", "In its magnetic order, a distortion strains the crystal by up to 0.6%, which is averaged out in the structure that is given."]}}